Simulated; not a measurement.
{"formula": "Ce6Si4S17", "space_group": "P-1", "property": "a calculation that gave no result", "of": "relaxed structure and ground state", "method": {"name": "PBEsol", "program": "VASP 6.6.1", "in_general": "The crystal is relaxed with density functional theory in VASP, a plane-wave PAW code, using PBEsol, a GGA functional, with spin. DFT starts from a learned potential's guess (PET-MAD or PET-OMat) where that lies near the starting structure, and from the starting structure too where the guess goes far. A few collinear magnetic orders are tried wherever a moment survives, and the relaxation keeps the starting symmetry unless such an order lowers it. All this is at 0 K, for perfectly ordered crystals, without zero-point energy, spin–orbit coupling, a Hubbard U or long-range dispersion forces. VASP gives the energies, forces and stresses, and our own optimiser moves the atoms and the cell, with the stress corrected for the finite cutoff."}, "notes": ["Its times may leave out other runs that it had begun."], "structure": {"relaxed_in": null, "starting_structure": "a measured one from the Crystallography Open Database", "before_relaxation": {"space_group": "P-1", "cell": {"a": 8.958, "b": 10.002, "c": 14.265, "alpha": 82.19, "beta": 86.89, "gamma": 89.51}, "sites": [["Ce", "2i", 0.0225, 0.2687, 0.4591], ["Ce", "2i", 0.0816, 0.5789, 0.1666], ["Ce", "2i", 0.1061, 0.8846, 0.8183], ["Ce", "2i", 0.3303, 0.9135, 0.3421], ["Ce", "2i", 0.372, 0.569, 0.6733], ["Ce", "2i", 0.4467, 0.2395, 0.0006], ["Si", "2i", 0.2311, 0.9382, 0.0987], ["Si", "2i", 0.25, 0, 0.5846], ["Si", "2i", 0.2513, 0.559, 0.9227], ["Si", "2i", 0.2735, 0.5567, 0.3949], ["S", "2i", 0.0097, 0.8719, 0.1133], ["S", "2i", 0.0137, 0.9964, 0.6229], ["S", "2i", 0.0422, 0.6473, 0.9524], ["S", "2i", 0.0718, 0.6453, 0.721], ["S", "2i", 0.1059, 0.7, 0.346], ["S", "2i", 0.1841, 0.4821, 0.5327], ["S", "2i", 0.2477, 0.1134, 0.1681], ["S", "2i", 0.2585, 0.3851, 0.8502], ["S", "2i", 0.2946, 0.8095, 0.5402], ["S", "2i", 0.2972, 0.4107, 0.3047], ["S", "2i", 0.3117, 0.1351, 0.4627], ["S", "2i", 0.3215, 0.9808, 0.9572], ["S", "2i", 0.3407, 0.5015, 0.0567], ["S", "2i", 0.3555, 0.0297, 0.7074], ["S", "2i", 0.3674, 0.7844, 0.1666], ["S", "2i", 0.3855, 0.7114, 0.8395], ["S", "2i", 0.4818, 0.652, 0.3981]]}}, "notes_on_the_results": {"notes": ["The electrons did not reach self-consistency."]}, "run_times": {"this_calculation": ["The learned potential PET-MAD, first guess at the structure, which DFT may not use (54 atoms): 14 s on 4 vCPUs (Intel Xeon).", "VASP, PBEsol single point, with its SCF unconverged, 2 runs (54 atoms, 4 k-points, spin-polarised, light settings): 2.0 h each on 32 vCPUs (AMD EPYC).", "VASP, check of an input that wasn't run, unfinished: 2 s on 32 vCPUs (AMD EPYC).", "Together these used 126 vCPU-hours."]}}